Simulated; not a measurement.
{"molecule": "SeBr4", "what": "The cross section and rate for the ionisation of selenium tetrabromide by electrons, with its polarisability, in the gas", "formula": "Br4Se", "about": "Each species is calculated as one molecule in vacuum, in its lowest form found. Molecules are chosen to fill series, and some have never been made.", "series": ["The ions of MBr4, in the gas", "The ions of SeX4, in the gas", "The ions of SeBrₙ, in the gas"], "method": {"structure": "The lowest form found of the neutral, a singlet, from starts that the learned potential OrbMol-v2 proposed. It was relaxed in ωB97X-D3(BJ), in PySCF.", "cross_section": "The binary-encounter-Bethe (BEB) model of Kim and Rudd (Phys. Rev. A 50, 3954), a formula with no fitted constant, on the binding and kinetic energies of Hartree–Fock orbitals from PySCF 2.15.1. Those are in def2-TZVP. The level with the largest share (92%) of the orbital that ωB97X-D3(BJ)'s ion lacks is moved to ωB97M-V's vertical ionisation energy, as is any that lies above that, and the others keep Hartree–Fock's energies, which are often too deep. The rates depend strongly on those levels, so they're rougher than the peak. It's the total over all the ions that a collision gives, but leaves out excitation followed by autoionisation. Orbitals of like energies are listed together. Atoms beyond Ne have that basis uncontracted, and SBKJC core potentials, after Huo and Kim (Chem. Phys. Lett. 319, 576). Ionisation from those cores is left out.", "on_G₀W₀'s_levels": "The same sum, on ωB97X-D3(BJ)'s orbitals in that basis, with their binding energies from PySCF's G₀W₀ (density-fitted, by analytic continuation), and with no level moved. Each estimates a band of the photoelectron spectrum, without spin–orbit coupling, though beyond about 20 eV a real band often breaks up into satellites. Levels that DFT puts deeper than 40 eV only keep DFT's energies, and are marked so. A level's make-up is Löwdin's, in the free atoms' orbitals.", "dipole_and_polarisability": "ωB97M-V without its VV10 term, in PySCF, with all electrons in x2c-TZVPPall and diffuse functions. The polarisability is the electronic part alone, from the dipole in small static fields."}, "checks_against_measurements": ["On 13 measured peak cross sections of main-group molecules (etchants, CO2 and halides of Si, Ga, Ge and Sn), BEB on Hartree–Fock's levels is off by a mean of 1.54 Å² (20.6%), and it misses the limits that were set beforehand (20% in values, 50% in their differences, and 85% of those with the right sign). Its mean signed error is -9.8%, and its largest is 3.71 Å². Its differences between related molecules are 38% off, and 10 of the 11 that are clearly not zero have the right sign. On those 13, BEB on G₀W₀'s levels is off by 22.7%, and misses the limits too. On 7 more (alcohols, oxides of nitrogen and C2H2), which are too few to judge, the two are off by 12.5% and 20.6%, or 16.1% and 19.5% with a rough value for SiMe4.", "The rates, and the cross sections away from the peak, aren't checked.", "On 240 measured photoelectron bands up to 20 eV, of 50 small closed-shell molecules with no metal (matched in order), G₀W₀ is off by a mean of 0.24 eV (1.6%) and at most 1.0 eV, which passes the limit of 3% that was set beforehand. On 58 measured first bands of closed shells, many with heavy atoms, G₀W₀ is off by a mean of 0.15 eV (1.3%) and at most 0.5 eV, which passes the limit of 3% that was set beforehand. Radicals' aren't checked.", "On 16 measured polarisabilities (of hydrides, halides, three metallocenes and OsO4), ωB97M-V is off by a mean of 0.31 Å³ (3.6%), which passes the limit of 6% that was set beforehand, as do its trends. It had no case like this one, so this counts as unchecked."], "vertical_ionisation_energy_eV": {"ωB97M-V": 9.35, "PBE0-D3(BJ)": 9.4, "r²SCAN-D4": 9.41, "B2GP-PLYP-D3(BJ)": 9.46, "CCSD(T)": 9.42}, "Hartree–Fock_orbitals_[binding_eV,kinetic_eV,electrons]": [[9.8, 20.3, 2, "moved to the ionisation energy"], [10.9, 19.3, 4], [11.1, 18.3, 4], [12.6, 18.8, 4], [13.1, 18.5, 2], [13.5, 17.1, 2], [16.0, 15.9, 4], [16.5, 17.4, 2], [24.8, 16.0, 2], [27.7, 13.2, 4], [29.7, 13.5, 2], [32.2, 10.0, 2]], "BEB_cross_section_Å²": {"10 eV": 0.128, "12 eV": 1.11, "15 eV": 4.05, "20 eV": 8.98, "30 eV": 14.8, "50 eV": 18.9, "70 eV": 19.1, "100 eV": 17.9, "200 eV": 13.3, "500 eV": 7.45, "1000 eV": 4.42}, "its_peak": {"eV": 62, "Å²": 19.2}, "BEB_rate_coefficient_for_Maxwellian_electrons_m³_per_s": {"kT = 2 eV": {"value": 6.4e-16, "with_the_methods'_highest_and_lowest_ionisation_energies": [6.2e-16, 6.4e-16]}, "kT = 3 eV": {"value": 5.1e-15, "with_the_methods'_highest_and_lowest_ionisation_energies": [5e-15, 5.1e-15]}, "kT = 5 eV": {"value": 3.2e-14, "with_the_methods'_highest_and_lowest_ionisation_energies": [3.2e-14, 3.2e-14]}, "kT = 10 eV": {"value": 1.5e-13, "with_the_methods'_highest_and_lowest_ionisation_energies": [1.5e-13, 1.5e-13]}}, "on_G₀W₀'s_levels": {"G₀W₀_levels_[binding_eV,kinetic_eV,electrons,make-up]": [[9.5, 20.6, 2, "88% Br 4p"], [10.1, 19.5, 4, "100% Br 4p"], [10.3, 18.4, 4, "99% Br 4p"], [11.7, 18.8, 4, "97% Br 4p"], [12.3, 17.8, 4, "96% Br 4p"], [14.7, 16.1, 4, "49% Br 4p, 42% Se 4p"], [15.5, 17.5, 2, "55% Br 4p, 36% Se 4p"], [21.7, 16.3, 2, "62% Br 4s, 30% Se 4s"], [23.6, 13.5, 4, "87% Br 4s"], [25.5, 13.7, 2, "89% Br 4s"], [27.6, 10.1, 2, "45% Br 4s, 44% Se 4s"]], "BEB_cross_section_Å²": {"10 eV": 0.0877, "12 eV": 1.78, "15 eV": 5.5, "20 eV": 11.1, "30 eV": 17.6, "50 eV": 21.7, "70 eV": 21.7, "100 eV": 20.1, "200 eV": 14.8, "500 eV": 8.2, "1000 eV": 4.85}, "its_peak": {"eV": 59, "Å²": 22.0}, "BEB_rate_coefficient_for_Maxwellian_electrons_m³_per_s": {"kT = 2 eV": 9.1e-16, "kT = 3 eV": 6.9e-15, "kT = 5 eV": 4.1e-14, "kT = 10 eV": 1.8e-13}, "agreement": "Its first level, at 9.53 eV, is within 1% of ωB97M-V's vertical ionisation energy without its spin–orbit shift. Its peak is 14% above that on Hartree–Fock's levels, and its rate at kT = 3 eV is 35% above theirs."}, "in_ωB97M-V": {"dipole_moment_D": 1.11, "mean_polarisability_Å³": 20.7}, "atoms_in_ωB97X-D3(BJ)_Å": "Se 0.000 0.000 0.000; Br -1.096 -1.184 -1.889; Br 0.734 -1.975 0.871; Br 1.743 0.615 -1.335; Br 0.958 1.258 1.916", "run_times": ["ωB97X-D3(BJ) relaxations of a neutral species, with its vibrations, and its single points in four functionals and with spin–orbit coupling, and its ions at that structure, its Hartree–Fock orbitals and its dipole in small fields, in PySCF (5 atoms): 1,095 s on 8 vCPUs (AMD EPYC).", "ωB97X-D3(BJ) single points of a neutral and its cation, with the neutral's Hartree–Fock orbitals and G0W0 levels, in PySCF (5 atoms): 314 s on 4 vCPUs (AMD EPYC)."]}